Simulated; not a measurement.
{"formula": "HfZr3P4", "space_group": "Pm-3m", "property": "orbital make-up of the electronic states", "method": {"name": "r²SCAN, with Löwdin's projections of the states", "program": "our DFT code", "known_error": "In our tests on 61 crystals, our DFT code and VASP agreed within 0.05 eV on a centre and 1 point on a share nine times in ten, but another choice of orbitals often changes a share by 10 to 60% of itself, and typically moves a centre by 0.1 eV, or by 0.3 for an early metal's d and 0.7 for a metal's p."}, "notes": ["Our DFT code projects the states on free atoms' orbitals, made orthogonal by Löwdin's method, and our own script averages over energy, so counts and shares are approximate.", "A shell's centre is the mean energy of the middle 80% of its filled states, over all its element's atoms, and its marks are the means around their 10% and 90% points. Its count includes its share of the bonds, so a formally empty shell has one too.", "Energies are from the Fermi level, and states are counted down to −17 eV. A shell may have gaps between its marks, so its centre is a mean and needn't be a level. Weight in a distant band can pull a mark far out, and the centre too.", "Densities of states are of both spins, and are converged to about 5%, except beside narrow peaks and in dips. Those at the Fermi level are averaged over about 0.1 eV, so beside a steep edge they take in its tail.", "The rest of the states lies in shells that aren't named, such as most elements' outer s, or in no orbital, as between the atoms. Most metals' empty p shells aren't projected on, so their neighbours' counts and shares take in part of that weight.", "These states are calculated without spin–orbit coupling, which would split Hf 5d."], "structure": {"cell": {"a": 5.274}, "sites": [["Hf", "1a", 0, 0, 0], ["Zr", "3c", 0, 0.5, 0.5], ["P", "1b", 0.5, 0.5, 0.5], ["P", "3d", 0.5, 0, 0]], "relaxed_in": "r²SCAN", "starting_structure": "a calculated one from the Alexandria database"}, "values": {"filled_shells": {"Hf 5d": {"electrons_per_atom": 3.1, "centre_eV": null, "lower_mark_eV": null, "upper_mark_eV": -0.6}, "Zr 4d": {"electrons_per_atom": 3.1, "centre_eV": -3.66, "lower_mark_eV": null, "upper_mark_eV": -0.5}, "P 3p": {"electrons_per_atom": 3.8, "centre_eV": -4.29, "lower_mark_eV": -5.9, "upper_mark_eV": -2.5}}, "states_at_the_fermi_level_per_eV_per_atom": 0.45, "mean_states_per_eV_per_atom_in_ranges_from_the_fermi_level": {"−1.5 to 0 eV": 0.3, "−0.3 to 0 eV": 0.41, "0 to 0.3 eV": 0.47, "0 to 1.5 eV": 0.65}, "shares_at_the_fermi_level_percent": {"Zr 4d": 63, "Hf 5d": 17, "P 3p": 12, "the rest": 8}, "states_at_the_fermi_level_per_eV_per_atom_of_its_element": {"Hf 5d": 0.62, "Zr 4d": 0.75, "P 3p": 0.11}}, "ground_state": {"method": "r²SCAN", "program": "our DFT code", "energy_above_hull_meV_per_atom": 57, "magnetic_order": "none"}, "notes_on_the_results": {"notes": ["Part of Hf 5d lies far down, among the s bands, which pull its lower mark down to −9.5 eV, and can pull its centre too, which comes out at −3.98 eV, so neither is given as a value.", "Part of Zr 4d lies far down, among the s bands, which pull its lower mark down to −8.8 eV, so that isn't given as a value.", "Within 1.5 eV of the Fermi level the density of states, per eV and atom and averaged over about 0.1 eV, is highest (1.00) at the upper end of that range. Within 1.5 eV of the Fermi level it is lowest (0.17) at −1.35 eV.", "The remaining notes are on the crystal's structure and ground state.", "Another structure of this formula, one from OQMD in space group P3m1, lies 56 meV per atom below the crystal."]}, "run_times": {"this_property": ["Our DFT code, r²SCAN single point with density of states (8 atoms, 7×7×7 k-mesh, 13×13×13 k-mesh for the density of states): 14 s on 4 vCPUs (AMD EPYC)."]}}